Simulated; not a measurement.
{"formula": "NiCu", "space_group": "P-6m2", "property": "electric field gradients and quadrupole couplings", "method": {"name": "r²SCAN", "program": "our DFT code", "known_error": "In our tests on 74 crystals, none a known magnet or with a U, 83 quadrupole couplings lay typically 10% from the measured ones, but small ones can be far off, and in four salts with nearly degenerate d orbitals Fe's Mössbauer splittings were mostly 1.6 to 3 times too large."}, "notes": ["The gradients are for atoms at rest. Vzz is the tensor's principal value of largest size. A coupling is the size of eQVzz/h, for the isotope's tabulated quadrupole moment Q (Stone, IAEA, INDC(NDS)-0833, 2021).", "The gradient at Ni is less sure than the known error says. In our repeats of gradients over 0.3 × 10²¹ V/m² that passed our other checks, our DFT code's and VASP's sizes differed by over a quarter at 17 of 48 sites of Ni and 12 of 44 of Ir, against 4% of all others.", "The gradients are those of the magnetic state, whose order, uneven filling of the orbitals or slight distortion can give a site a gradient or an asymmetry that the structure's symmetry forbids. Where it makes a site's atoms differ, the largest is given. An NQR line leaves out the hyperfine field of that order, which would split it."], "caution": "Some of these results are doubtful; see the notes after them.", "structure": {"cell": {"a": 2.474, "c": 4.112}, "sites": [["Ni", "1a", 0, 0, 0], ["Cu", "1d", "1/3", "2/3", 0.5]], "relaxed_in": "r²SCAN", "starting_structure": "a calculated one from the Alexandria database"}, "values": {"sites": {"Ni": {"Vzz_1e21_V_per_m2": -4.94, "asymmetry": 0.0, "isotope": "61Ni", "quadrupole_coupling_size_MHz": 19.4, "highest_NQR_line_MHz": 9.68}, "Cu": {"Vzz_1e21_V_per_m2": -0.67, "asymmetry": 0.0, "Vzz_axis": "along c", "isotope": "63Cu", "quadrupole_coupling_size_MHz": 3.54, "highest_NQR_line_MHz": 1.77}}}, "ground_state": {"method": "r²SCAN", "program": "our DFT code", "energy_above_hull_meV_per_atom": 56, "magnetic_order": "antiferromagnetic", "kind_of_order_is_decided_in_this_method": false}, "notes_on_the_results": {"notes": ["By Löwdin's projections, Cu's d orbitals hold 9.78 electrons, and dxy + dx²−y² − (dxz + dyz)/2 − dz² is +0.02, with z along the axis of Vzz. These counts move charge from anions to cations, so they compare only between sites with like neighbours, and to about 0.03 electron. A positive imbalance makes Vzz more positive, but uneven p orbitals, which aren't counted, often outweigh it.", "At Ni, a coarser mesh of k-points may change the gradient by up to a quarter, or by 0.04 × 10²¹ V/m² where it is small.", "The remaining notes are on the crystal's structure and ground state.", "Another structure of this formula, one from the Materials Project in space group R-3m, lies 17 meV per atom below the crystal.", "The magnetic order is undecided, since the lowest states are too close to rank with confidence. DFT often gives a metal weak moments that the real one lacks, so this one's may not be real."]}, "run_times": {"this_property": ["Our DFT code, r²SCAN single point with electric field gradients, 2 runs (4 atoms, spin-polarised): 21 s (10,890 k-points) and 44 s (28,350 k-points) on 16 vCPUs (AMD EPYC).", "Our DFT code, r²SCAN single point (4 atoms, 5,832 k-points, spin-polarised): 58 s on 4 vCPUs (AMD EPYC).", "Together these used 21 vCPU-minutes."]}}